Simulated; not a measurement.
{"formula": "Ca6Ga2O", "space_group": "P2_1/c", "property": "band gap", "method": {"name": "HSE06, without phonons or spin–orbit coupling", "program": "dft", "known_error": "In our tests HSE06 and r²SCAN disagreed on which magnets are half-metals, as on Co₂MnSi and Co₂FeSi, and we have no test of one spin's gap against measurement."}, "notes": ["HSE06 exaggerates a metal's splitting of the spins, and can make a half-metal of one that really has no such gap, or no moments.", "The calculation keeps the crystal's symmetry, so it could miss a gap that needs orbitals or charges to order, or atoms to pair.", "The remaining notes are on the crystal's structure and ground state.", "r²SCAN can give a metal moments that are too large, or that the real one lacks, and can choose the wrong order."], "caution": "The crystal's structure or ground state is in some doubt; see the notes after the results.", "values": {"band_gap_eV": 0.0, "gap_of_one_spin_eV": 0.84, "sizes_of_the_largest_moments_within_atomic_spheres_μB": {"Ga": 0.19}}, "structure": {"cell": {"a": 6.897, "b": 7.067, "c": 11.92, "beta": 125.09}, "sites": [["Ca", "4e", 0.1593, 0.0142, 0.2397], ["Ca", "4e", 0.2368, 0.7207, 0.0415], ["Ca", "4e", 0.3228, 0.1986, 0.0422], ["Ga", "4e", 0.2643, 0.0495, 0.7499], ["O", "2a", 0, 0, 0]], "relaxed_in": "r²SCAN", "starting_structure": "a calculated one from the Alexandria database"}, "ground_state": {"method": "r²SCAN", "program": "dft", "energy_above_hull_meV_per_atom": 63, "band_gap_eV": 0.0, "magnetic_order": "ferromagnetic", "kind_of_order_is_decided_in_this_method": false}, "notes_on_the_results": {"notes": ["It is a half-metal in HSE06: the majority spin has a gap of 0.84 eV, with the Fermi level about 0.1 eV above the gap's lower edge.", "In r²SCAN it isn't a half-metal.", "The remaining notes are on the crystal's structure and ground state.", "The magnetic order is undecided, since a rougher run with opposed spins, which are slight within the atomic spheres, ended near or below parallel spins and wasn't followed up."]}, "run_times": {"this_property": ["HSE06 single point with band energies (18 atoms, 36 k-points, bands at 15 k-points, spin-polarised): 44 min on 32 vCPUs (AMD EPYC)."]}}